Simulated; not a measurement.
{"formula": "SrGaGe", "space_group": "P-6m2", "property": "Bader charges", "method": {"name": "r²SCAN, with Bader's analysis of the density", "program": "our DFT code", "known_error": "In our tests on over 100 crystals, our DFT code's and VASP's mean charges of an element differed by 0.01 e in the median, and by about 0.3 e at most, in perchlorates, where our DFT code's match a calculation with all the electrons."}, "notes": ["A Bader charge is not an oxidation state: in a salt it's usually smaller, and in an alloy it also counts how the atoms share the space.", "Our own script averages the atoms' charges, and gives any maximum of the density on a bond between two like atoms of a non-metal or metalloid to those atoms.", "Electrons between the atoms, as in an electride, count as an atom's unless the density has a maximum there."], "caution": "The crystal's structure or ground state is in some doubt; see the notes after the results.", "values": {"mean_charges_e": {"Sr": 1.35, "Ga": -0.36, "Ge": -0.98}, "mean_basin_volumes_Å3": {"Sr": 20.4, "Ga": 24.6, "Ge": 29.4}}, "structure": {"cell": {"a": 4.265, "c": 4.714}, "sites": [["Sr", "1a", 0, 0, 0], ["Ga", "1d", "1/3", "2/3", 0.5], ["Ge", "1f", "2/3", "1/3", 0.5]], "relaxed_in": "r²SCAN", "starting_structure": "a calculated one from the Alexandria database"}, "ground_state": {"method": "r²SCAN", "program": "our DFT code", "energy_above_hull_meV_per_atom": 20, "magnetic_order": "none"}, "notes_on_the_results": {"notes": ["The remaining notes are on the crystal's structure and ground state.", "The crystal lies 20 meV per atom above another structure of this formula, one from the Materials Project in space group P6_3/mmc."]}, "run_times": {"this_property": ["Our DFT code, r²SCAN single point with Bader charges (3 atoms, 3,584 k-points): 26 s on 4 vCPUs (Intel Xeon)."]}}